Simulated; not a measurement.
{"formula": "NiAuTe2", "space_group": "R-3m", "property": "magnetic ground state among collinear orders", "method": {"name": "r²SCAN+rVV10", "program": "dft", "known_error": "On metals of V to Ni other than oxides and halides in our tests, it told rightly whether a magnet has a net moment or is an antiferromagnet in 82 of 96, made strong magnets' net moments 14% too large on average, and gave moments to 13 of 22 that have no magnetic order. Its competing phases and elements may have used any of our builds. Put on one zero, their energies agreed within 0.13 meV per atom in nine of ten, but about one magnetic run in fifty ended in another state."}, "notes": ["The moments are spins alone, and a site's is that within a sphere whose radius is about 0.4 of its atom's shortest bond.", "The values with spin–orbit coupling rest on a further run, with no atom moved and the spins started along c. All the others leave it out.", "Plain r²SCAN's moments in the antiferromagnetic metals that we tested were about right where the measured ones are large, but 1 to 2 μB too high where those are about 2 μB or less. Plain r²SCAN also gives moments, small or large, to many metals that have no magnetic order."], "caution": "Some of these results are doubtful; see the notes after them.", "values": {"magnetic_order": "antiferromagnetic", "kind_of_order_is_decided_in_this_method": true, "net_moment_μB_per_formula_unit": 0.0, "site_moments_μB": {"Ni": [0.72, -0.72]}, "with_spin_orbit": {"sizes_of_spin_moments_μB": {"Ni": 0.72}}, "without_it_on_the_same_k_points": {"sizes_of_spin_moments_μB": {"Ni": 0.73}}, "list_of_orders": [{"order": "the ground state's order (spins opposed in none of the Ni–Ni pairs at 3.79 Å, none at 6.57 Å and all at 8.22 Å)", "energy_meV_per_magnetic_atom": -43}, {"order": "parallel spins", "energy_meV_per_magnetic_atom": 0}, {"order": "spins opposed in 2/3 of the Ni–Ni pairs at 3.79 Å, 2/3 at 6.57 Å and 2/3 at 8.22 Å (0.4 μB on Ni)", "energy_meV_per_magnetic_atom": 16.0}, {"order": "spins opposed in 2/3 of the Ni–Ni pairs at 3.79 Å, 2/3 at 6.57 Å and 1/3 at 8.22 Å (0.5 μB on Ni)", "energy_meV_per_magnetic_atom": 19.8}]}, "structure": {"cell": {"a": 3.788, "c": 23.794}, "sites": [["Ni", "3a", 0, 0, 0], ["Au", "3b", 0, 0, 0.5], ["Te", "6c", 0, 0, 0.3915]], "relaxed_in": "r²SCAN+rVV10", "starting_structure": "a calculated one from the Alexandria database"}, "ground_state": {"method": "r²SCAN+rVV10", "program": "dft", "energy_above_hull_meV_per_atom": 123}, "notes_on_the_results": {"notes": ["By their coarse meshes of k-points, the list's energies can be several meV off.", "Spins are parallel out to 7.58 Å, and opposed in all of the Ni–Ni pairs at 8.23 Å and in all at 9.06 Å. The spins form alternating (001) layers, 7.9 Å apart.", "This is the lowest state found from six collinear starts. The list's distances and energies, per Ni, are from rougher runs with fewer k-points, on the structure relaxed from parallel spins. With the two compared states relaxed and with the full k-points, this state lies 46 meV per Ni below parallel spins. The list leaves out further states, from +29 up."]}}